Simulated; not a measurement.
{"series": "Atoms on a site of In, beside a vacancy on a site of Se, in monolayer InSe", "what_changes": "what is put in", "about": "These values are gathered from the members' own records, and the series may have further members that aren't given here. A pair of members is compared in the methods that have both. The methods disagree on it if two put it in opposite orders, each by more than any stated margin, and it's otherwise too close to tell if one is within that margin. Signs are counted likewise. A percentage is null where the mean size is within the margin. Agreement between methods doesn't show that they're right.", "quantities": [{"quantity": "the neutral defect's formation energy, with every element from its own phase, in eV", "methods_and_checks": ["Plane-wave DFT, of single defects or pairs in free-standing monolayers, in cells of 72 to 252 sites at Γ, with no spin–orbit coupling. Each charge's lowest shape and spin was searched for, and charged cells are corrected to a lone defect. HSE06, r²SCAN+rVV10 and rev-vdW-DF2 are relaxed on their own lattices. The screened hybrid, whose exact exchange follows the sheet's screening, is a single point on HSE06's structure. X_Y is X on a site of Y, v a vacancy, ad an adatom and i an interstitial. The levels missed their lab check, by about 15% of the gap against 12 that were measured on substrates, and ordered those no better than chance. HSE06's type of doping was right in 24 of 26 cases. No formation energy was checked against a measurement."], "members": [{"member": "v_In–v_Se", "note": "At the charge 0, r²SCAN+rVV10 has another shape or spin than HSE06, and rev-vdW-DF2 starts from that.", "HSE06": 4.13, "r²SCAN+rVV10": 4.1, "rev-vdW-DF2": 3.47}, {"member": "Be_In–v_Se", "HSE06": 3.19, "r²SCAN+rVV10": 3.18, "rev-vdW-DF2": 2.59}, {"member": "Na_In–v_Se", "note": "At the charge 0 the same atoms were 0.1 eV lower as another defect, in HSE06, which isn't counted.", "HSE06": 2.21, "r²SCAN+rVV10": 2.06, "rev-vdW-DF2": 1.6}, {"member": "Mg_In–v_Se", "HSE06": 2.3, "r²SCAN+rVV10": 2.26, "rev-vdW-DF2": 1.71}, {"member": "Al_In–v_Se", "HSE06": 2.53, "r²SCAN+rVV10": 2.5, "rev-vdW-DF2": 1.93}, {"member": "Si_In–v_Se", "HSE06": 3.93, "r²SCAN+rVV10": 3.83, "rev-vdW-DF2": 3.2}, {"member": "P_In–v_Se", "HSE06": 3.81, "r²SCAN+rVV10": 3.82, "rev-vdW-DF2": 3.15}, {"member": "V_In–v_Se", "note": "Its reservoir is a metal that HSE06 suits poorly. At the charge 0, r²SCAN+rVV10 has another shape or spin than HSE06, and rev-vdW-DF2 starts from that. At the charge 0 the same atoms were 0.3 eV lower as another defect, in HSE06, which isn't counted.", "HSE06": 3.08, "r²SCAN+rVV10": 3.71, "rev-vdW-DF2": 3.72}, {"member": "Cu_In–v_Se", "note": "At the charge 0, r²SCAN+rVV10 has another shape or spin than HSE06, and rev-vdW-DF2 starts from that.", "HSE06": 3.68, "r²SCAN+rVV10": 3.92, "rev-vdW-DF2": 3.28}, {"member": "Zn_In–v_Se", "HSE06": 2.84, "r²SCAN+rVV10": 2.95, "rev-vdW-DF2": 2.37}, {"member": "Ga_In–v_Se", "HSE06": 2.66, "r²SCAN+rVV10": 2.69, "rev-vdW-DF2": 2.12}, {"member": "Ge_In–v_Se", "HSE06": 3.61, "r²SCAN+rVV10": 3.55, "rev-vdW-DF2": 2.83}, {"member": "As_In–v_Se", "HSE06": 3.55, "r²SCAN+rVV10": 3.58, "rev-vdW-DF2": 2.92}, {"member": "Ag_In–v_Se", "HSE06": 3.44, "r²SCAN+rVV10": 3.54, "rev-vdW-DF2": 2.94}, {"member": "Cd_In–v_Se", "HSE06": 2.92, "r²SCAN+rVV10": 2.96, "rev-vdW-DF2": 2.42}, {"member": "Sn_In–v_Se", "HSE06": 3.2, "r²SCAN+rVV10": 3.1, "rev-vdW-DF2": 2.47}, {"member": "Sb_In–v_Se", "HSE06": 3.38, "r²SCAN+rVV10": 3.38, "rev-vdW-DF2": 2.87}, {"member": "Pb_In–v_Se", "HSE06": 3.16, "r²SCAN+rVV10": 3.1, "rev-vdW-DF2": 2.56}, {"member": "Bi_In–v_Se", "HSE06": 3.28, "r²SCAN+rVV10": 3.24, "rev-vdW-DF2": 2.59}], "agreement": {"margin": 0.1, "all methods": {"on_each_member's_sign": {"agree": 19, "disagree": 0}, "on_each_pair's_order": {"agree": 138, "disagree": 13, "too_close_to_tell": 20}}, "r²SCAN+rVV10 against HSE06": {"on_each_member's_sign": {"agree": 19, "disagree": 0}, "on_each_pair's_order": {"agree": 147, "disagree": 7, "too_close_to_tell": 17}, "mean_difference": 0.03, "mean_absolute_difference_as_percent_of_the_mean_size": 3.0, "mean_absolute_difference_in_changes_between_members_as_percent_of_their_mean_size": 24.9}, "rev-vdW-DF2 against HSE06": {"on_each_member's_sign": {"agree": 19, "disagree": 0}, "on_each_pair's_order": {"agree": 138, "disagree": 13, "too_close_to_tell": 20}, "mean_difference": -0.535, "mean_absolute_difference_as_percent_of_the_mean_size": 18.8, "mean_absolute_difference_in_changes_between_members_as_percent_of_their_mean_size": 37.6}}}, {"quantity": "the (+1/0) level, in eV above the middle of each method's own gap", "methods_and_checks": ["Plane-wave DFT, of single defects or pairs in free-standing monolayers, in cells of 72 to 252 sites at Γ, with no spin–orbit coupling. Each charge's lowest shape and spin was searched for, and charged cells are corrected to a lone defect. HSE06, r²SCAN+rVV10 and rev-vdW-DF2 are relaxed on their own lattices. The screened hybrid, whose exact exchange follows the sheet's screening, is a single point on HSE06's structure. X_Y is X on a site of Y, v a vacancy, ad an adatom and i an interstitial. The levels missed their lab check, by about 15% of the gap against 12 that were measured on substrates, and ordered those no better than chance. HSE06's type of doping was right in 24 of 26 cases. No formation energy was checked against a measurement."], "members": [{"member": "v_In–v_Se", "note": "HSE06's gap is 2.27 eV. At the charge 0, r²SCAN+rVV10 has another shape or spin than HSE06, and rev-vdW-DF2 starts from that.", "HSE06": -0.04, "screened hybrid": -0.08, "r²SCAN+rVV10": -0.24, "rev-vdW-DF2": -0.09}, {"member": "Be_In–v_Se", "note": "HSE06's gap is 2.27 eV.", "HSE06": -0.15, "screened hybrid": -0.22, "r²SCAN+rVV10": -0.42, "rev-vdW-DF2": -0.24}, {"member": "Na_In–v_Se", "note": "HSE06's gap is 2.27 eV. At the charge +1 the same atoms were 0.3 eV lower as another defect, in HSE06, which isn't counted. At the charge 0 the same atoms were 0.1 eV lower as another defect, in HSE06, which isn't counted.", "HSE06": -0.75, "screened hybrid": -0.76, "r²SCAN+rVV10": -0.88, "rev-vdW-DF2": -0.7}, {"member": "Mg_In–v_Se", "note": "HSE06's gap is 2.27 eV.", "HSE06": -0.23, "screened hybrid": -0.29, "r²SCAN+rVV10": -0.49, "rev-vdW-DF2": -0.29}, {"member": "Al_In–v_Se", "note": "HSE06's gap is 2.27 eV.", "HSE06": -0.65, "screened hybrid": -0.66, "r²SCAN+rVV10": -0.83, "rev-vdW-DF2": -0.62}, {"member": "Si_In–v_Se", "note": "HSE06's gap is 2.27 eV.", "HSE06": -0.05, "screened hybrid": -0.12, "r²SCAN+rVV10": -0.22, "rev-vdW-DF2": -0.08}, {"member": "P_In–v_Se", "note": "HSE06's gap is 2.27 eV.", "HSE06": -0.5, "screened hybrid": -0.51, "r²SCAN+rVV10": -0.59, "rev-vdW-DF2": -0.46}, {"member": "V_In–v_Se", "note": "HSE06's gap is 2.27 eV. At the charge 0, r²SCAN+rVV10 has another shape or spin than HSE06, and rev-vdW-DF2 starts from that. At the charge 0 the same atoms were 0.3 eV lower as another defect, in HSE06, which isn't counted.", "HSE06": -0.32, "screened hybrid": -0.41, "r²SCAN+rVV10": -0.85, "rev-vdW-DF2": -0.67}, {"member": "Cu_In–v_Se", "note": "HSE06's gap is 2.27 eV. At the charge 0, r²SCAN+rVV10 has another shape or spin than HSE06, and rev-vdW-DF2 starts from that.", "HSE06": -0.46, "screened hybrid": -0.41, "r²SCAN+rVV10": -0.72, "rev-vdW-DF2": -0.49}, {"member": "Zn_In–v_Se", "note": "HSE06's gap is 2.27 eV.", "HSE06": -0.18, "screened hybrid": -0.25, "r²SCAN+rVV10": -0.45, "rev-vdW-DF2": -0.26}, {"member": "Ga_In–v_Se", "note": "HSE06's gap is 2.27 eV.", "HSE06": -0.65, "screened hybrid": -0.65, "r²SCAN+rVV10": -0.79, "rev-vdW-DF2": -0.62}, {"member": "Ge_In–v_Se", "note": "HSE06's gap is 2.27 eV.", "HSE06": -0.06, "screened hybrid": -0.11, "r²SCAN+rVV10": -0.27, "rev-vdW-DF2": -0.12}, {"member": "As_In–v_Se", "note": "HSE06's gap is 2.27 eV.", "HSE06": -0.5, "screened hybrid": -0.51, "r²SCAN+rVV10": -0.59, "rev-vdW-DF2": -0.47}, {"member": "Ag_In–v_Se", "note": "HSE06's gap is 2.27 eV. At the charge +1, r²SCAN+rVV10 has another shape or spin than HSE06, and rev-vdW-DF2 starts from that.", "HSE06": -0.86, "screened hybrid": -0.87, "r²SCAN+rVV10": -1.05, "rev-vdW-DF2": -0.82}, {"member": "Cd_In–v_Se", "note": "HSE06's gap is 2.27 eV.", "HSE06": -0.22, "screened hybrid": -0.29, "r²SCAN+rVV10": -0.5, "rev-vdW-DF2": -0.3}, {"member": "Sn_In–v_Se", "note": "HSE06's gap is 2.27 eV.", "HSE06": 0.05, "screened hybrid": 0.0, "r²SCAN+rVV10": -0.12, "rev-vdW-DF2": 0.0}, {"member": "Sb_In–v_Se", "note": "HSE06's gap is 2.27 eV.", "HSE06": -0.45, "screened hybrid": -0.47, "r²SCAN+rVV10": -0.54, "rev-vdW-DF2": -0.3}, {"member": "Pb_In–v_Se", "note": "HSE06's gap is 2.27 eV.", "HSE06": -0.06, "screened hybrid": -0.1, "r²SCAN+rVV10": -0.24, "rev-vdW-DF2": -0.1}, {"member": "Bi_In–v_Se", "note": "HSE06's gap is 2.27 eV.", "HSE06": -0.49, "screened hybrid": -0.51, "r²SCAN+rVV10": -0.61, "rev-vdW-DF2": -0.48}], "agreement": {"margin": 0.1, "all methods": {"on_each_member's_sign": {"agree": 14, "disagree": 0, "too_close_to_tell": 5}, "on_each_pair's_order": {"agree": 121, "disagree": 5, "too_close_to_tell": 45}}, "screened hybrid against HSE06": {"on_each_member's_sign": {"agree": 14, "disagree": 0, "too_close_to_tell": 5}, "on_each_pair's_order": {"agree": 133, "disagree": 0, "too_close_to_tell": 38}, "mean_difference": -0.0342, "mean_absolute_difference_as_percent_of_the_mean_size": 11.2, "mean_absolute_difference_in_changes_between_members_as_percent_of_their_mean_size": 12.3}, "r²SCAN+rVV10 against HSE06": {"on_each_member's_sign": {"agree": 14, "disagree": 0, "too_close_to_tell": 5}, "on_each_pair's_order": {"agree": 123, "disagree": 5, "too_close_to_tell": 43}, "mean_difference": -0.202, "mean_absolute_difference_as_percent_of_the_mean_size": 57.4, "mean_absolute_difference_in_changes_between_members_as_percent_of_their_mean_size": 33.4}, "rev-vdW-DF2 against HSE06": {"on_each_member's_sign": {"agree": 14, "disagree": 0, "too_close_to_tell": 5}, "on_each_pair's_order": {"agree": 126, "disagree": 5, "too_close_to_tell": 40}, "mean_difference": -0.0284, "mean_absolute_difference_as_percent_of_the_mean_size": 19.5, "mean_absolute_difference_in_changes_between_members_as_percent_of_their_mean_size": 31.1}}}, {"quantity": "the (0/-1) level, in eV above the middle of each method's own gap", "methods_and_checks": ["Plane-wave DFT, of single defects or pairs in free-standing monolayers, in cells of 72 to 252 sites at Γ, with no spin–orbit coupling. Each charge's lowest shape and spin was searched for, and charged cells are corrected to a lone defect. HSE06, r²SCAN+rVV10 and rev-vdW-DF2 are relaxed on their own lattices. The screened hybrid, whose exact exchange follows the sheet's screening, is a single point on HSE06's structure. X_Y is X on a site of Y, v a vacancy, ad an adatom and i an interstitial. The levels missed their lab check, by about 15% of the gap against 12 that were measured on substrates, and ordered those no better than chance. HSE06's type of doping was right in 24 of 26 cases. No formation energy was checked against a measurement."], "members": [{"member": "v_In–v_Se", "note": "HSE06's gap is 2.27 eV. At the charge 0, r²SCAN+rVV10 has another shape or spin than HSE06, and rev-vdW-DF2 starts from that.", "HSE06": 0.1, "screened hybrid": 0.1, "r²SCAN+rVV10": 0.0, "rev-vdW-DF2": 0.13}, {"member": "Be_In–v_Se", "note": "HSE06's gap is 2.27 eV.", "HSE06": 0.17, "screened hybrid": 0.16, "r²SCAN+rVV10": 0.05, "rev-vdW-DF2": 0.2}, {"member": "Na_In–v_Se", "note": "HSE06's gap is 2.27 eV. At the charge 0 the same atoms were 0.1 eV lower as another defect, in HSE06, which isn't counted.", "HSE06": 0.85, "screened hybrid": 0.78, "r²SCAN+rVV10": 0.81, "rev-vdW-DF2": 0.93}, {"member": "Mg_In–v_Se", "note": "HSE06's gap is 2.27 eV.", "HSE06": 0.1, "screened hybrid": 0.1, "r²SCAN+rVV10": -0.02, "rev-vdW-DF2": 0.15}, {"member": "Al_In–v_Se", "note": "HSE06's gap is 2.27 eV.", "HSE06": 1.06, "screened hybrid": 1.02, "r²SCAN+rVV10": 0.93, "rev-vdW-DF2": 1.03}, {"member": "Si_In–v_Se", "note": "HSE06's gap is 2.27 eV. At the charge -1, r²SCAN+rVV10 has another shape or spin than HSE06, and rev-vdW-DF2 starts from that.", "HSE06": 0.55, "screened hybrid": 0.57, "r²SCAN+rVV10": 0.51, "rev-vdW-DF2": 0.56}, {"member": "P_In–v_Se", "note": "HSE06's gap is 2.27 eV.", "HSE06": 0.68, "screened hybrid": 0.53, "r²SCAN+rVV10": 0.47, "rev-vdW-DF2": 0.8}, {"member": "V_In–v_Se", "note": "HSE06's gap is 2.27 eV. At the charge 0, r²SCAN+rVV10 has another shape or spin than HSE06, and rev-vdW-DF2 starts from that. At the charge 0 the same atoms were 0.3 eV lower as another defect, in HSE06, which isn't counted.", "HSE06": 0.11, "screened hybrid": 0.1, "r²SCAN+rVV10": 0.22, "rev-vdW-DF2": 0.48}, {"member": "Cu_In–v_Se", "note": "HSE06's gap is 2.27 eV. At the charge 0, r²SCAN+rVV10 has another shape or spin than HSE06, and rev-vdW-DF2 starts from that.", "HSE06": 0.47, "screened hybrid": 0.35, "r²SCAN+rVV10": 0.34, "rev-vdW-DF2": 0.44}, {"member": "Zn_In–v_Se", "note": "HSE06's gap is 2.27 eV.", "HSE06": 0.13, "screened hybrid": 0.13, "r²SCAN+rVV10": 0.01, "rev-vdW-DF2": 0.17}, {"member": "Ga_In–v_Se", "note": "HSE06's gap is 2.27 eV.", "HSE06": 1.05, "screened hybrid": 1.0, "r²SCAN+rVV10": 0.88, "rev-vdW-DF2": 0.99}, {"member": "Ge_In–v_Se", "note": "HSE06's gap is 2.27 eV.", "HSE06": 0.43, "screened hybrid": 0.42, "r²SCAN+rVV10": 0.38, "rev-vdW-DF2": 0.44}, {"member": "As_In–v_Se", "note": "HSE06's gap is 2.27 eV.", "HSE06": 0.55, "screened hybrid": 0.44, "r²SCAN+rVV10": 0.39, "rev-vdW-DF2": 0.71}, {"member": "Ag_In–v_Se", "note": "HSE06's gap is 2.27 eV.", "HSE06": 0.62, "screened hybrid": 0.55, "r²SCAN+rVV10": 0.46, "rev-vdW-DF2": 0.59}, {"member": "Cd_In–v_Se", "note": "HSE06's gap is 2.27 eV.", "HSE06": 0.1, "screened hybrid": 0.09, "r²SCAN+rVV10": -0.03, "rev-vdW-DF2": 0.14}, {"member": "Sn_In–v_Se", "note": "HSE06's gap is 2.27 eV.", "HSE06": 0.54, "screened hybrid": 0.54, "r²SCAN+rVV10": 0.5, "rev-vdW-DF2": 0.53}, {"member": "Sb_In–v_Se", "note": "HSE06's gap is 2.27 eV.", "HSE06": 0.54, "screened hybrid": 0.46, "r²SCAN+rVV10": 0.42, "rev-vdW-DF2": 0.56}, {"member": "Pb_In–v_Se", "note": "HSE06's gap is 2.27 eV.", "HSE06": 0.36, "screened hybrid": 0.35, "r²SCAN+rVV10": 0.29, "rev-vdW-DF2": 0.38}, {"member": "Bi_In–v_Se", "note": "HSE06's gap is 2.27 eV.", "HSE06": 0.62, "screened hybrid": 0.55, "r²SCAN+rVV10": 0.57, "rev-vdW-DF2": 0.78}], "agreement": {"margin": 0.1, "all methods": {"on_each_member's_sign": {"agree": 13, "disagree": 0, "too_close_to_tell": 6}, "on_each_pair's_order": {"agree": 113, "disagree": 3, "too_close_to_tell": 55}}, "screened hybrid against HSE06": {"on_each_member's_sign": {"agree": 15, "disagree": 0, "too_close_to_tell": 4}, "on_each_pair's_order": {"agree": 124, "disagree": 0, "too_close_to_tell": 47}, "mean_difference": -0.0416, "mean_absolute_difference_as_percent_of_the_mean_size": 9.2, "mean_absolute_difference_in_changes_between_members_as_percent_of_their_mean_size": 15.4}, "r²SCAN+rVV10 against HSE06": {"on_each_member's_sign": {"agree": 14, "disagree": 0, "too_close_to_tell": 5}, "on_each_pair's_order": {"agree": 120, "disagree": 0, "too_close_to_tell": 51}, "mean_difference": -0.0974, "mean_absolute_difference_as_percent_of_the_mean_size": 22.9, "mean_absolute_difference_in_changes_between_members_as_percent_of_their_mean_size": 21.4}, "rev-vdW-DF2 against HSE06": {"on_each_member's_sign": {"agree": 16, "disagree": 0, "too_close_to_tell": 3}, "on_each_pair's_order": {"agree": 121, "disagree": 0, "too_close_to_tell": 50}, "mean_difference": 0.0516, "mean_absolute_difference_as_percent_of_the_mean_size": 14.4, "mean_absolute_difference_in_changes_between_members_as_percent_of_their_mean_size": 27.9}}}]}